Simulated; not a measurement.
{"fragment": "TiNCl", "formula": "TiNCl", "face": "TiN(100)", "about": "Part of a network of reactions for the thermal atomic layer deposition of TiN on itself. The slab was cut from the crystal at rev-vdW-DF2's lattice (a = 4.230 Å), and is 6.4 Å thick, with its lowest 50% of atoms held and N and Ti outermost. In rev-vdW-DF2 it had the lowest surface energy of 6 endings with the film's own formula, of 6 low-index faces that aren't polar, each in its smallest cell. In rev-vdW-DF2's tests of this slab with Cl, CO and an adatom, a finer k-mesh than the energies' moved an energy of adsorption by up to 0.03 eV (1.4%), a wider cell (where the site was the same) by 0.010 eV (0.5%), and more held layers by 0.12 eV (6.2%), where the percentages are of those energies' mean size. Its low work function can bring the program's warning of density in the vacuum, but 7.5 Å more vacuum moved the energies of NH₃, NH₂ and Br by under 0.001 eV (0.1% of their binding). Vibrations are taken on a rigid slab, so by the reduced mass the stretch of a bond to one of its N, other than H's, can be a quarter or more too low.", "method": "Plane-wave PAW DFT. rev-vdW-DF2 made the structures and vibrations, from starts that learned potentials proposed, and r²SCAN+rVV10, optB88-vdW and RPBE are single points on those structures. optB88-vdW is close kin to rev-vdW-DF2, so their agreement shows little, and RPBE has no dispersion, so it binds large fragments too weakly. A star marks what is adsorbed. Each fragment is alone in its cell on a clean face, where a film that grows is crowded and rough. Energies are electronic, with no zero-point energy unless they say so. The slab is Ti48N48, with its lowest 48 atoms held, in a cell of 1.07 nm² by 22.5 Å, with a dipole correction. Its k-mesh is 2×2 shifted for structures and 3×3 for energies, which are extrapolated from a Gaussian smearing of 0.2 eV. Each energy had a search for lower electronic states. rev-vdW-DF2's also tested for a magnet, and the other methods have spin only where it found one. Free molecules and solids were relaxed in rev-vdW-DF2 too, in cells and meshes of their own, and each method has one cutoff for them and the slab. Atoms count as bonded within 1.22 times the sum of their covalent radii plus 0.1 Å, and hollows of different stacking aren't told apart. Wavenumbers are with the slab held still, so by the reduced mass the stretch of a bond to one of its atoms is too low, by up to about half where that atom is much the lighter.", "search": "The learned potential PET-MAD relaxed 112 starts, which were made by docking it at random sites. It then tried 64 changes to the lowest. Another learned potential relaxed 144 more starts. DFT relaxed 1 of the proposed structures.", "known_errors": ["Against 9 binding energies of H, O and small molecules on Ru, Rh and Ir, derived from measurements, the mean absolute error was 0.33 eV (29% of the mean size) in rev-vdW-DF2, 0.49 (43%) in r²SCAN+rVV10, 0.33 (29%) in optB88-vdW and 0.29 (25%) in RPBE. In rev-vdW-DF2, all of them were too strong. RPBE's error is mostly that of NH₃ and two alkanes, which it binds too weakly or not at all. In rev-vdW-DF2, 7 differences between them of over 0.2 eV (0.61 on average) were 25% off, and 100% had the right sign. So rev-vdW-DF2 missed our pass mark (0.2 eV and 25%, with differences under 50% off and 85% right in sign). Trends between faces are barely tested. No measured case had a halogen, a precursor or a large ligand, or was on Mo or a compound.", "In all 26 whole reactions that were checked against tabulated enthalpies (of metal halides, carbonyls and RuO₄), all four methods put the way from the gaseous precursor to the film too far uphill, by a mean 1.6 to 1.9 eV a molecule (47% to 57% of the mean size). Their spread doesn't show this error, and how it's shared among the steps is unknown.", "A random 75 early fragments were searched again, about three times as hard and from another seed. In rev-vdW-DF2 that found a state over 0.1 eV lower (3% of a mean formation energy) in 6 of them, by at most 0.8 eV. The larger ones among them had had about 50 to 65 starts on PET-MAD, where later ones have 112."], "formation_energy_eV": {"reaction": "Ti(solid) + HCl(g) + NH3(g) → TiNCl* + 2 H2(g)", "rev-vdW-DF2": -1.69, "r²SCAN+rVV10": -2.05, "optB88-vdW": -2.01, "RPBE": -1.0, "range": "1.05 eV, 62% of their mean size (0.36 eV without RPBE)", "signs": "agree"}, "in_rev-vdW-DF2": {"bonded": "Ti to 1 N and 4 Ti; Cl to 1 Ti; N to 1 Ti", "bonds_to_the_slab_Å": {"Ti1–N(s)": [1.93], "Ti1–Ti(s)": [2.74, 3.02, 3.02, 3.02], "Cl2–Ti(s)": [2.69], "N3–Ti(s)": [1.84]}, "own_bonds_Å": {"Ti1–Cl2": 2.39, "Ti1–N3": 1.78}, "bader_charge_e": -0.54, "bader_charges_e": {"Ti1": 1.43, "Cl2": -0.73, "N3": -1.24}, "work_function_eV": {"clean": 3.17, "with_it": 4.06}, "d_band_centre_of_the_bonded_atoms_when_clean_eV": 0.79, "moment_of_the_cell_μB": 0.82, "largest_move_of_a_slab_atom_Å": 0.42, "wavenumbers_cm-1": "62 77 118 168 185 264 372 599 757", "structure_Å": "Ti1 0.00 0.00 1.95; Cl2 2.24 0.46 2.63; N3 -1.75 -0.35 2.06; Ti(s) -2.12 -0.42 0.26; Ti(s) 0.46 -2.15 -0.12; Ti(s) 2.21 0.45 -0.06; Ti(s) -0.40 2.17 -0.12; N(s) 0.04 0.01 0.02"}, "run_times": ["a search for a fragment's poses with the learned potential PET-MAD (99 atoms): 461 s on 16 vCPUs (AMD EPYC).", "relaxations with a learned potential, and not DFT (99 atoms): 18 s on one shared H100.", "rev-vdW-DF2 relaxation of a slab, 2 runs (96 to 99 atoms): 72 to 398 s each on 16 vCPUs (Intel Xeon).", "rev-vdW-DF2 single point on a slab, with a search for lower electronic states, 3 runs (96 to 99 atoms): 50 to 356 s each on 16 vCPUs (AMD EPYC, Intel Xeon).", "r²SCAN+rVV10 single point on a slab, with a search for lower electronic states, 2 runs (96 to 99 atoms): 131 to 392 s each on 16 vCPUs (AMD EPYC).", "optB88-vdW single point on a slab, with a search for lower electronic states, 2 runs (96 to 99 atoms): 105 to 435 s each on 16 vCPUs (AMD EPYC, Intel Xeon).", "RPBE single point on a slab, with a search for lower electronic states, 2 runs (96 to 99 atoms): 47 to 492 s each on 16 vCPUs (AMD EPYC, Intel Xeon).", "rev-vdW-DF2 force constants of an adsorbate by finite differences in the DFT code (99 atoms): 376 s on 16 vCPUs (AMD EPYC)."]}